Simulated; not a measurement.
{"formula": "NbMn2Pt9", "space_group": "P4/mmm", "property": "Bader charges", "method": {"name": "r²SCAN, with Bader's analysis of the density", "program": "our DFT code", "known_error": "In our tests on over 100 crystals, our DFT code's and VASP's mean charges of an element differed by 0.01 e in the median, and by about 0.3 e at most, in perchlorates, where our DFT code's match a calculation with all the electrons."}, "notes": ["Sites are numbered by element in the order of the structure's list, and are given only where an element's atoms differ by 0.05 e or more.", "A Bader charge is not an oxidation state: in a salt it's usually smaller, and in an alloy it also counts how the atoms share the space.", "Our own script averages the atoms' charges, and gives any maximum of the density on a bond between two like atoms of a non-metal or metalloid to those atoms.", "Electrons between the atoms, as in an electride, count as an atom's unless the density has a maximum there.", "The values leave out spin–orbit coupling.", "The remaining notes are on the crystal's structure and ground state.", "r²SCAN can give a metal moments that are too large, or that the real one lacks, and can choose the wrong order."], "caution": "The crystal's structure or ground state is in some doubt; see the notes after the results.", "structure": {"cell": {"a": 3.936, "c": 11.796}, "sites": [["Nb", "1a", 0, 0, 0], ["Mn", "2g", 0, 0, 0.3384], ["Pt", "1c", 0.5, 0.5, 0], ["Pt", "2e", 0, 0.5, 0.5], ["Pt", "2h", 0.5, 0.5, 0.333], ["Pt", "4i", 0, 0.5, 0.1654]], "relaxed_in": "r²SCAN", "starting_structure": "a calculated one from the Alexandria database"}, "values": {"mean_charges_e": {"Nb": 1.75, "Mn": 1.11, "Pt": -0.44}, "charges_of_unlike_sites_e": {"Pt1": -0.53, "Pt2": -0.4, "Pt3": -0.4, "Pt4": -0.46}, "mean_basin_volumes_Å3": {"Nb": 11.3, "Mn": 9.8, "Pt": 16.9}}, "ground_state": {"method": "r²SCAN", "program": "our DFT code", "energy_above_hull_meV_per_atom": 7, "magnetic_order": "ferromagnetic", "kind_of_order_is_decided_in_this_method": false}, "notes_on_the_results": {"notes": ["The remaining notes are on the crystal's structure and ground state.", "The magnetic order is undecided, since the lowest states are too close to rank with confidence."]}, "run_times": {"this_property": ["Our DFT code, r²SCAN single point with Bader charges (12 atoms, 648 k-points, spin-polarised): 28 s on 16 vCPUs (AMD EPYC)."]}}